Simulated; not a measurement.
{"formula": "Ni3Si2O5(OH)4", "space_group": "P31m", "property": "Bader charges", "method": {"name": "r²SCAN+U+rVV10 (U = 2.4 eV on Ni), with Bader's analysis of the density", "program": "our DFT code", "known_error": "In our tests on over 100 crystals, our DFT code's and VASP's mean charges of an element differed by 0.01 e in the median, and by about 0.3 e at most, in perchlorates, where our DFT code's match a calculation with all the electrons."}, "notes": ["Sites are numbered by element in the order of the structure's list, and are given only where an element's atoms differ by 0.05 e or more.", "A Bader charge is not an oxidation state: in a salt it's usually smaller, and in an alloy it also counts how the atoms share the space.", "Our own script averages the atoms' charges, and gives any maximum of the density on a bond between two like atoms of a non-metal or metalloid to those atoms.", "The remaining notes are on the crystal's structure and ground state.", "In our tests on oxides of divalent Mn or Ni, the gap in r²SCAN with a U was mostly too narrow, by up to 1.8 eV.", "r²SCAN+U+rVV10 can choose the wrong magnetic order, or give one to a crystal that really has none."], "caution": "The crystal's structure or ground state is in some doubt; see the notes after the results.", "structure": {"cell": {"a": 5.285, "c": 7.191}, "sites": [["Ni", "3c", 0.3324, 0, 0], ["H", "1a", 0, 0, 0.2855], ["H", "3c", 0.6553, 0, 0.7303], ["Si", "2b", "1/3", "2/3", 0.3819], ["O", "1a", 0, 0, 0.1518], ["O", "2b", "1/3", "2/3", 0.1602], ["O", "3c", 0.5135, 0, 0.4662], ["O", "3c", 0.6657, 0, 0.864]], "relaxed_in": "r²SCAN+U+rVV10 (U = 2.4 eV on Ni)", "starting_structure": "a calculated one from the Materials Project"}, "values": {"mean_charges_e": {"Ni": 1.37, "H": 0.58, "Si": 3.33, "O": -1.46}, "charges_of_unlike_sites_e": {"O1": -1.24, "O2": -1.54, "O3": -1.68, "O4": -1.24}, "mean_basin_volumes_Å3": {"Ni": 8.7, "H": 2.7, "Si": 2.8, "O": 14.4}}, "ground_state": {"method": "r²SCAN+U+rVV10", "program": "our DFT code", "energy_above_hull_meV_per_atom": 0, "magnetic_order": "ferromagnetic", "kind_of_order_is_decided_in_this_method": false}, "notes_on_the_results": {"notes": ["The remaining notes are on the crystal's structure and ground state.", "The magnetic order is undecided, since the lowest states are too close to rank with confidence."]}, "run_times": {"this_property": ["Our DFT code, r²SCAN+U+rVV10 single point with Bader charges (18 atoms, 294 k-points, spin-polarised): 17 s on 16 vCPUs (AMD EPYC)."]}}